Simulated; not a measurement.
{"property": "migration barrier, by several methods", "host": "Cu2O", "host_structure": "cuprite", "defect": "interstitial Li", "charge": 1, "unpaired_electrons": 0, "definition": "The highest point of the lowest path that was found on which the guest can travel without end in at least one direction, counted from the defect's lowest form (a form is a relaxed local minimum), at a fixed charge and spin. As for diffusion in equilibrium, the path needn't pass through that form, though a guest that starts there has to get out of it first. The guest may take a host atom's site while that atom stays beside it (within 3.3 Å for the lowest form, unless the path has a lower one, and about 4.7 Å on the way, or 0.3 Å more in the larger cell). It leaves out the energy to form the defect, and any trapping at others. That path is r²SCAN's, for travel in all three dimensions. Only this charge was tried. It needn't be the stable one at a given Fermi level.", "in_every_method": "The structures are r²SCAN's, in fixed supercells on the host's r²SCAN lattice, and the other methods' values are at those. A method shares the doubts of those that it builds on. There is no zero-point, thermal or spin–orbit term, and the two functionals have no added dispersion term. The values are for supercells with no spin polarisation, and a state with opposite moments on two parts of the defect can be lower. A charged cell has a uniform background, and no correction, which would nearly cancel in a barrier.", "check_against_measurements": "The only measured barriers of interstitials in oxides were of H, Li and He in TiO₂, SnO₂ and In₂O₃. The methods agreed far better with each other than with those. The search can miss a lower form or path, which no later method would mend, and a measured barrier can include trapping or be along a harder direction.", "methods": [{"method": "r²SCAN", "program": "dft", "how": "Plane-wave PAW DFT, on the host's r²SCAN lattice, with the supercell fixed and all atoms free. Forms were relaxed from many starts and joined by climbing-image elastic bands, in r²SCAN at 420 eV, in 96 sites with one mean-value k-point. The search then went on from its low forms and hops in 192 sites with one mean-value k-point. In all it took 72 relaxations and 35 bands in r²SCAN. r²SCAN's barrier is from single points on the deciding structures, at 520 eV with 2×2×2 k-points. Those runs were made earlier, and aren't among the times below.", "known_error": "It missed 5 measured barriers in oxides by 0.42 eV on average (at worst 1.16 too low).", "barrier_eV": 0.1}, {"method": "HSE06", "program": "dft", "how": "r²SCAN's value, plus the change from r²SCAN to HSE06 in self-consistent single points, in 96 sites at 520 eV with one mean-value k-point.", "known_error": "It missed 5 measured barriers in oxides by 0.44 eV on average (at worst 1.17 too low).", "barrier_eV": 0.03}, {"method": "RPA+ on r²SCAN's orbitals", "program": "dft", "how": "r²SCAN's value, plus the change from r²SCAN to exact exchange with random-phase correlation and a local short-range correction, evaluated once on r²SCAN's orbitals. That is for the whole cell of 96 sites at 500 eV, without the cores' correlation, at the one k-point (½, ½, 0).", "known_error": "It missed 5 measured barriers in oxides by 0.47 eV on average (at worst 1.16 too low). Another k-point moved its change by up to 0.24 eV in a test with a small gap, and by 0.03 or less in four others.", "barrier_eV": 0.06, "each_run_with_its_scf": ["76.3 minutes on 60 vCPUs, with 42 GiB", "65.1 minutes on 60 vCPUs, with 42 GiB"]}, {"method": "RPA+ on HSE06's orbitals", "program": "dft", "how": "HSE06's value, plus the change from HSE06 to exact exchange with random-phase correlation and a local short-range correction, evaluated once on HSE06's orbitals. That is for the whole cell of 96 sites at 500 eV, without the cores' correlation, at the one k-point (½, ½, 0).", "known_error": "It missed 5 measured barriers in oxides by 0.47 eV on average (at worst 1.16 too low). Other k-points moved its change by up to 0.05 eV in five hops in Si and Ge.", "barrier_eV": 0.07, "each_run_with_its_scf": ["92.5 minutes on 60 vCPUs, with 59 GiB", "92.5 minutes on 60 vCPUs, with 59 GiB"]}, {"method": "CCSD(T) embedded in RPA+", "program": "dft", "how": "The value in RPA+ on HSE06's orbitals, plus the change when coupled cluster with singles, doubles and perturbative triples replaces it for 52 electrons on and around 1 Li, 1 Cu and 4 O, in the same cell and at the same k-point. It keeps about 8 to 11 virtual natural orbitals for each occupied one, with an MP2 correction for more. The rest of the crystal stays in RPA+.", "known_error": "It missed 5 measured barriers in oxides by 0.46 eV on average (at worst 1.13 too low). A larger region or more virtual orbitals moved it by up to 0.03 eV in five simple closed-shell hops.", "barrier_eV": 0.07, "each_run_with_its_scf_and_rpa": ["157.4 minutes on 60 vCPUs, with 59 GiB", "209.2 minutes on 60 vCPUs, with 59 GiB"]}], "warnings_in_those_runs": {"correlation_precision": "With these settings, the correlated method runs partly below double precision."}, "structures": {"about": "r²SCAN's places in the smaller cell, in Å, of the atoms near the change, at the minimum and then at the saddle, where like atoms are paired by nearness. The saddle needn't lie beside the minimum, so the arrows needn't show a single hop, and an atom's periodic image may be nearer to the guest than the place that is shown. A star marks CCSD(T)'s region.", "unit_cell_ang": [[4.246, 0.0, 0.0], [0.0, 4.246, 0.0], [0.0, 0.0, 4.246]], "supercell_ang": [[8.491, 0.0, 8.491], [0.0, 8.491, 8.491], [-8.491, 0.0, 8.491]], "atoms": ["Li* 0.00 0.00 0.00 → -0.41 -0.50 0.10", "Cu* 0.01 -1.69 -1.69 → 0.35 -1.41 -1.95", "O* 0.98 -1.83 0.03 → 0.89 -1.92 -0.02", "O* -0.96 0.03 -1.82 → -1.03 -0.01 -1.74", "O* -0.96 -0.03 1.82 → -1.02 -0.03 1.92", "O* 0.97 1.83 -0.03 → 1.07 2.06 -0.06", "Cu 0.01 -3.34 -3.34 → 0.08 -3.31 -3.36", "Cu 0.02 1.68 1.70 → 0.04 1.50 1.42", "Cu 2.12 -1.14 -3.23 → 2.27 -1.12 -3.36", "Cu -2.25 -1.14 1.08 → -2.46 -1.11 1.32", "Cu 2.08 -2.98 -0.95 → 2.01 -3.05 -1.00", "Cu -2.06 -0.95 -2.96 → -2.08 -0.98 -2.94", "Cu -0.01 1.03 -3.06 → -0.06 1.03 -2.96", "Cu -2.10 -3.24 -1.13 → -2.10 -3.21 -1.12", "O 1.09 -2.20 -4.34 → 1.16 -2.20 -4.39", "Cu -2.25 1.13 -1.06 → -2.24 1.19 -1.03", "Cu 2.26 -1.07 1.13 → 2.15 -1.08 1.05", "Cu 2.27 1.07 -1.12 → 2.17 1.03 -1.13", "Cu 0.02 -3.07 1.04 → 0.02 -3.18 1.03", "O -1.07 -4.34 -2.20 → -1.02 -4.25 -2.20", "Cu 0.00 -1.03 3.07 → -0.02 -1.03 3.12", "O 3.24 -0.05 -2.22 → 3.23 -0.03 -2.21", "O -3.22 -2.22 -0.05 → -3.18 -2.17 -0.04", "Cu 0.02 3.07 -1.03 → 0.02 3.20 -1.06"]}, "run_times": ["r²SCAN single point, in the DFT code, 2 runs (97 atoms): 16 to 17 s each on 16 vCPUs (AMD EPYC).", "HSE06 single point, in the DFT code, 2 runs (97 atoms): 120 to 125 s each on 16 vCPUs (AMD EPYC).", "RPA+ single point on r²SCAN's orbitals, in the DFT code, 2 runs (97 atoms): 3,906 to 4,580 s each on 60 vCPUs (Intel Xeon).", "RPA+ single point on HSE06's orbitals, in the DFT code, 2 runs (97 atoms): 5,550 s each on 60 vCPUs (Intel Xeon).", "CCSD(T) within RPA+ single point on HSE06's orbitals, in the DFT code, 2 runs (97 atoms): 9,445 to 12,555 s each on 60 vCPUs (Intel Xeon)."]}